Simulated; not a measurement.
{"formula": "Tl2ThPuSe4", "space_group": "P2/m", "property": "Bader charges", "method": {"name": "r²SCAN+rVV10, with Bader's analysis of the density", "program": "our DFT code", "known_error": "In our tests on over 100 crystals, our DFT code's and VASP's mean charges of an element differed by 0.01 e in the median, and by about 0.3 e at most, in perchlorates, where our DFT code's match a calculation with all the electrons."}, "notes": ["A Bader charge is not an oxidation state: in a salt it's usually smaller, and in an alloy it also counts how the atoms share the space.", "Our own script averages the atoms' charges, and gives any maximum of the density on a bond between two like atoms of a non-metal or metalloid to those atoms.", "Electrons between the atoms, as in an electride, count as an atom's unless the density has a maximum there.", "The values leave out spin–orbit coupling.", "The remaining notes are on the crystal's structure and ground state.", "A partly filled 5f shell has several states in r²SCAN, and a calculation can end in one that is up to 0.1 eV per atom above the lowest, with another gap and another ranking of the magnetic orders. In our tests, r²SCAN's volumes for metals with moments on plutonium ran from 6% too small to 10% too large.", "The ground state's moments on plutonium are the spins alone, without the orbital moments that spin–orbit coupling brings. The real moments on plutonium, and their order, may be quite different, and in many such metals they vanish.", "DFT can miss strong correlation in the 5f bands of plutonium, so the real states at the Fermi level may be quite different.", "r²SCAN+rVV10 can give a metal moments that are too large, or that the real one lacks, and can choose the wrong order."], "caution": "The crystal's structure or ground state is in some doubt; see the notes after the results.", "structure": {"cell": {"a": 7.374, "b": 4.288, "c": 8.069, "beta": 107.77}, "sites": [["Tl", "1a", 0, 0, 0], ["Tl", "1e", 0.5, 0.5, 0], ["Th", "1f", 0, 0.5, 0.5], ["Pu", "1g", 0.5, 0, 0.5], ["Se", "2m", 0.2323, 0, 0.7123], ["Se", "2n", 0.2562, 0.5, 0.2883]], "relaxed_in": "r²SCAN+rVV10", "starting_structure": "a calculated one from the Alexandria database"}, "values": {"mean_charges_e": {"Tl": 0.55, "Th": 2.14, "Pu": 1.52, "Se": -1.19}, "mean_basin_volumes_Å3": {"Tl": 31.5, "Th": 22.7, "Pu": 23.0, "Se": 33.6}}, "ground_state": {"method": "r²SCAN+rVV10", "program": "our DFT code", "energy_above_hull_meV_per_atom": 74, "magnetic_order": "antiferromagnetic", "kind_of_order_is_decided_in_this_method": false}, "notes_on_the_results": {"notes": ["The remaining notes are on the crystal's structure and ground state.", "The magnetic order is undecided, since the lowest states are too close to rank with confidence.", "Spin–orbit coupling takes the ground state's density of states at the Fermi level from 0.24 to 0.46 per eV per atom."]}, "run_times": {"this_property": ["Our DFT code, r²SCAN+rVV10 single point with Bader charges (16 atoms, 180 k-points, spin-polarised): 8.1 min on 16 vCPUs (Intel Xeon)."]}}